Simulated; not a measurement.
{"formula": "Co2FeSi", "space_group": "P4/mmm", "property": "magnetocrystalline anisotropy and orbital moments", "method": {"name": "r²SCAN with spin–orbit coupling, in the projected form, by second variation, summed by tetrahedra, without the spins' canting", "program": "dft", "known_error": "On 20 ferromagnetic metals in our tests, given their measured structures and orders, it had the measured easy direction for 16 and the anisotropy constant within a factor of two for 10, but another order can reverse its sign. r²SCAN has no unique form for spins that can tilt. On 60 random magnets with small cells, in the DFT code but with smearing, older PAW data and coarser k-meshes, the spin–orbit part in its multicollinear form, which we trust less, differed from the projected form's by a median of 21%, and had the other sign for 6."}, "notes": ["The anisotropy is for 0 K, and includes the dipolar energy. We haven't tested the orbital moments against measurements.", "The remaining notes are on the crystal's structure and ground state.", "r²SCAN puts the magnetic metals Cr, Fe and Co too low in energy beside many of their compounds, so one that has been made can seem unstable, most of all where that element is among its competing phases.", "r²SCAN can give a metal moments that are too large, or that the real one lacks, and can choose the wrong order."], "structure": {"cell": {"a": 3.944, "c": 2.829}, "sites": [["Co", "2e", 0, 0.5, 0.5], ["Fe", "1a", 0, 0, 0], ["Si", "1c", 0.5, 0.5, 0]], "relaxed_in": "r²SCAN", "starting_structure": "a calculated one from the Alexandria database"}, "values": {"anisotropy_constant_MJ_per_m3": -0.9, "anisotropy_energy_meV_per_magnetic_atom": -0.083, "easy_plane_at_right_angles_to": "c", "direction_is_clear_of_the_k_point_error": true, "field_that_turns_it_out_of_the_plane_T": 1.5, "spin_magnetisation_T": 1.55, "orbital_moments_μB": {"spins along c": {"Co": 0.037, "Fe": 0.047, "Si": -0.003}, "spins along a": {"Co": 0.04, "Fe": 0.052, "Si": -0.002}}}, "measured": ["Measured on Co2FeSi (L21, Fm-3m): saturation magnetisation 1.508 T."], "ground_state": {"method": "r²SCAN", "program": "dft", "energy_above_hull_meV_per_atom": 50, "magnetic_order": "ferromagnetic"}, "notes_on_the_results": {"notes": ["Spin–orbit coupling is added to the collinear state by second variation. In r²SCAN the spin moments within atomic spheres are Co 1.52, Fe 3.08 μB. The magnetic atoms are taken to be those of Co and Fe.", "The spins lie in the plane at right angles to c. Along c they cost 0.083 meV per magnetic atom more, so K = −0.90 MJ/m³, to within about 0.03 from the k-points and how they are summed.", "In meV per magnetic atom, the energy along a less that along c is made of −0.094 from spin–orbit coupling in second variation with smearing, −0.004 from removing the smearing and +0.015 from the dipolar fields between the atoms (without a sample's shape). Half the change in each element's spin–orbit energy is Co −0.048, Fe −0.044, Si +0.000. That splits what two elements cause together equally between them, and would add up to the first part if second order were exact.", "Orbital moments are means over a site's atoms, projected on orthogonalised (Löwdin) atomic orbitals, in second variation, and positive where parallel to the atom's spin.", "As a magnet it has no easy axis, and so no magnetic hardness.", "The dipolar part is summed over the spin density of the run without spin–orbit coupling. It leaves out each atom's field on itself, taking an atom to be all the points that lie nearest to it. With touching spheres as the atoms, it would be +0.014 meV per magnetic atom, in place of +0.015.", "In its projected form, r²SCAN sees the spin density only along the direction that is being tested, so a tilt of the spins away from that direction has no exchange field. Symmetry lets the spins cant when they lie along some of these directions. The projected form leaves out the energy of that canting, which can exceed the whole anisotropy, and reverse its sign.", "The finest k-mesh has 8,192 points. The directions' energies are summed on it by tetrahedra, which have no smearing but converge more slowly with the k-mesh. The density, the spin and orbital moments and the elements' shares have a Gaussian smearing of 0.1 eV. The PAW data and the cutoff, of 561 eV, are the defaults of the DFT code.", "The remaining notes are on the crystal's structure and ground state.", "The crystal lies 50 meV per atom above another structure of this formula, one from the Materials Project in space group Fm-3m."]}, "run_times": {"this_property": ["r²SCAN single point (4 atoms, 1,024 k-points, spin-polarised): 13 s on 4 vCPUs (Intel Xeon).", "NumPy and SciPy, dipolar sum over the spin density: 2 s on 4 vCPUs (Intel Xeon).", "r²SCAN single point with force-theorem magnetic anisotropy, continued from the converged state (4 atoms, 1,024 k-points, 8,192-point k-mesh for the non-self-consistent bands, spin-polarised): 1.8 min on 4 vCPUs (Intel Xeon).", "Together these used 8.1 vCPU-minutes."]}}